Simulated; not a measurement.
{"formula": "Sr2ZnZrS5", "space_group": "Cmc2_1", "property": "refractive index and optical absorption", "method": {"name": "r²SCAN by independent particles, moved to HSE06's gap, without excitons, local fields, phonons or spin–orbit coupling", "program": "dft", "known_error": "In our tests on 54 crystals with direct gaps over 1.2 eV, it missed the refractive index measured below the gap by 3% on average, while Abbe numbers were about a quarter too high, and absorption near the edge was often only half the measured."}, "notes": ["The onsets share the error of HSE06's gap. In our tests on 150 semiconductors to which it gave 1 to 4 eV, HSE06 missed the measured gap by 0.3 eV on average, and was up to about 1 eV too narrow in ionic ones.", "The remaining notes are on the crystal's structure and ground state.", "The gap in r²SCAN is typically 20 to 30% too narrow, by our tests."], "caution": "Some of these results are doubtful; see the notes after them.", "structure": {"cell": {"a": 3.896, "b": 17.251, "c": 12.275}, "sites": [["Sr", "4a", 0, 0.1079, 0], ["Sr", "4a", 0, 0.1251, 0.371], ["Zn", "4a", 0, 0.4451, 0.237], ["Zr", "4a", 0, 0.2106, 0.6656], ["S", "4a", 0, 0.0595, 0.6343], ["S", "4a", 0, 0.2851, 0.0246], ["S", "4a", 0, 0.3045, 0.3075], ["S", "4a", 0, 0.3546, 0.6798], ["S", "4a", 0, 0.4999, 0.4029]], "relaxed_in": "r²SCAN", "starting_structure": "a calculated one from the Alexandria database"}, "values": {"refractive_index_at_long_wavelengths": 2.46, "electronic_permittivity": 6.04, "refractive_index_at_589_nm": 2.68, "refractive_index_at_589_nm_by_polarisation": {"along a": 2.76, "along b": 2.69, "along c": 2.59}, "birefringence_at_long_wavelengths": 0.125, "birefringence_at_589_nm": 0.173, "abbe_number": null, "onset_of_direct_absorption_at_1_per_μm_eV": 2.19, "onset_above_band_gap_eV": 0.46, "onset_of_direct_absorption_at_10_per_μm_eV": 3.32, "direct_absorption_at_589_nm_per_μm": 0.44, "efficiency_of_an_ideal_solar_cell_0.5_μm_thick_by_direct_absorption_percent": 15.5}, "ground_state": {"method": "r²SCAN", "program": "dft", "energy_above_hull_meV_per_atom": 20, "magnetic_order": "none"}, "notes_on_the_results": {"notes": ["Every transition is moved up by 0.53 eV, which makes the least direct gap 1.79 eV, as in HSE06. The band gap in HSE06 is 1.73 eV, and without phonons nothing is absorbed between the two.", "The transition across r²SCAN's least direct gap, at Γ, is weak: its Kane energy 2|p|²/m is 0.01 eV, as a mean over polarisations (0.00 along a, 0.04 along b and 0.00 along c). The first transition at that point whose mean Kane energy is 1 eV or more lies 1.39 eV higher.", "Direct absorption that is under 1 per μm, but can still matter in a thick piece, begins at the least direct gap of 1.79 eV.", "Some polarisation reaches 1 per μm at 1.95 eV, but from 2.00 to 2.17 eV none does, and only at 2.33 eV do they all. By axis, it is first reached at 1.95 eV along a, 2.33 eV along b and 2.19 eV along c. In between, the strongest absorption falls back to 0.70 per μm, at 2.14 eV.", "Up to 9 eV, the mean ε₂, smoothed, has peaks of 7.7 at 3.6 eV and 9.0 at 6.6 eV.", "Light of 589 nm lies above the direct gap, so the index there is the real part of a complex one, which we haven't tested and which can change fast with the wavelength. The mean index rises by 0.1630 from 656 to 486 nm, for an Abbe number of 10.3, which doesn't count, since the crystal absorbs at or near those wavelengths.", "Sunlight (AM1.5G) offers 21.5 mA/cm² above the band gap of 1.73 eV, of which a film 500 nm thick on a mirror, with no reflection at its front, absorbs 11.9 by direct transitions. With only the radiative loss of a perfect absorber with that gap, a film's efficiency would be 15.5%.", "A weaker band lies below the main absorption, and the onset at 1 per μm may be either's."]}, "run_times": {"this_property": ["HSE06 single point with band energies (18 atoms, 60 k-points, bands at 2 k-points): 43 s on 32 vCPUs (AMD EPYC).", "r²SCAN single point with independent-particle optics, 2 runs (18 atoms, 81 k-points): 51 s (1 k-point for the optics, 57 empty bands) and 16 min (107 empty bands) on 4 vCPUs (AMD EPYC).", "Together these used 91 vCPU-minutes."]}}